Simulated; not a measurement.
{"material": "amorphous SiO₂/largely crystalline HfO₂ with an oxide layer of 75% Be and 25% Sr", "family": "dipole layers between amorphous silica and largely crystalline hafnia", "design": {"dopant": "Be", "codopant": "Sr", "share": 25}, "added_cations_1e14_per_cm2": {"Be": 5.44, "Sr": 1.81}, "method": "Learned potentials made this structure. NEP89 quenched the two films, and PET-MAD relaxed them, and then, with every mass set to 25 u, melted the middle of the stack at 5000 K, held it at 3200 K for 4.5 ps, cooled it to 1400 K in 9 ps and then to 100 K, and relaxed it. r²SCAN at 500 eV (PAW, Γ point, dipole correction) then relaxed it for up to 12 steps, towards 0.12 eV/Å. Atoms tagged 0 stayed where the potentials put them, and those tagged 2 moved as one body. The undoped stacks' and crystalline oxides' values were calculated beforehand in the DFT code, with the same PAW files. A threshold shift is the vacuum step of a blank, which is the same stack with a layer of HfO₂, less this stack's.", "check_against_measurements": "This method missed its check: for six elements, differences between mean shifts were 0.32 V off, where 0.25 was allowed and predicting no change gives 0.44. That supports a large change's direction, and not its size. The other quantities are unchecked. No measured shift was compared for Be. Measured with Sr alone, in other stacks: the most negative of five caps of unknown dose (Kirsch et al., Applied Physics Letters, 2008), whose shifts were 0.25 to 0.6 V in size (Sivasubramani et al., VLSI Symposium 2007).", "limits": "There is no silicon channel, gate metal or fixed charge, and the layer was put at the interface by hand. The potentials have no explicit long-range electrostatics. PET-MAD's energies favour large dipoles more than r²SCAN's do, so it probably exaggerates differences between layers. The slab's free faces can set its gap. The melt's height is fixed by an assumed volume for each oxide, which the added thickness mostly repeats.", "note": "This is one small glass. Its step scatters from glass to glass by 0.6 to 1.2 V, depending on the layer, so only the mean of many is a prediction. A state's shares are as the DFT code divides it among the atoms, and another division would give other shares.", "zero_of_the_shifts": "The blank only adds HfO₂ to HfO₂, which should shift nothing, yet its vacuum step lies 0.26 ± 0.05 V from that of the stack with no layer, for an unknown cause. So the zero of these shifts is unsure by about that much, and those from the blank were mostly more negative than the measured ones.", "threshold_shift_of_all_cells_V": {"mean": -0.321, "standard_error": 0.072, "cells": 128, "mean_from_the_stack_with_no_layer": -0.056}, "r2SCAN": {"vacuum_step_hafnia_less_silica_eV": -1.674, "slab_gap_eV": 4.05, "highest_filled_state_shares": {"O": 0.94, "Si": 0.04, "Hf": 0.0, "Be": 0.02, "Sr": 0.0}, "lowest_empty_state_shares": {"O": 0.42, "Si": 0.0, "Hf": 0.57, "Be": 0.01, "Sr": 0.0}, "threshold_shift_V": 0.384, "largest_force_left_eV_per_angstrom": 0.115, "dopants": {"Be": {"effective_coordination_number": 3.17, "oxygen_bond_angstrom": 1.59, "share_of_its_oxygens_on_Si": 0.5, "share_of_its_oxygens_on_Hf": 0.5}, "Sr": {"effective_coordination_number": 5.01, "oxygen_bond_angstrom": 2.507, "share_of_its_oxygens_on_Si": 0.64, "share_of_its_oxygens_on_Hf": 0.55}}, "Si_O_Si_bridges": 43, "oxygens_on_one_Si": 10, "O_O_bonds": 0}, "structure_from_the_learned_potentials": {"cell_angstrom": [10.5, 10.5, 28.0], "elements": "O O O Si O Si Si Si Si O O O Si O O Si O O Si O Si O O Si O Si O Si O Si O O O O O Si O O Si O Si O O O O O O Si O O O O O O O Si O Si Si Si Si O Si O O O O O Si O O O O Hf O Hf Hf O O O O O O O O O Hf Hf O O O Hf O Hf O O O O Hf O Hf O O O Hf O Hf Hf O O O O Hf Hf Hf O Hf Hf O Hf O O O Hf Hf Hf O O O Hf O Hf O O O O O O O O Hf O O O O O Be Be O Be O Sr O O Sr Be O Be Be O", "tags": "1010011110010111110000110000100011111101010100100001000111101011010101002212212212222111212111222221221121112122122111121111221212211121211112221111111111111111", "positions_angstrom": [[2.839, 5.358, 10.127], [8.64, 5.703, 7.586], [1.932, 9.695, 9.172], [5.654, 4.928, 6.777], [6.681, 10.021, 8.886], [5.397, 0.438, 8.803], [10.302, 3.129, 11.348], [3.192, 6.663, 11.004], [1.549, 4.778, 9.289], [6.353, 4.644, 8.223], [8.553, 8.902, 7.468], [3.657, 2.893, 11.419], [1.719, 0.686, 8.567], [1.083, 2.804, 12.253], [6.808, 5.24, 12.406], [9.516, 0.202, 11.02], [5.12, 1.036, 10.287], [0.344, 10.121, 11.651], [2.967, 1.622, 5.998], [2.766, 3.223, 5.687], [8.082, 9.222, 8.966], [2.188, 3.916, 8.056], [8.035, 8.03, 10.123], [3.701, 0.908, 13.71], [8.873, 7.211, 5.439], [7.969, 4.474, 8.433], [9.904, 9.843, 5.427], [2.728, 4.519, 6.641], [0.586, 6.279, 13.925], [0.227, 0.651, 5.968], [0.451, 7.987, 6.809], [4.494, 1.259, 5.505], [9.085, 3.927, 12.203], [9.244, 10.207, 9.514], [8.084, 4.551, 10.023], [3.212, 8.783, 8.927], [1.686, 1.607, 9.892], [6.88, 7.768, 12.492], [8.563, 2.838, 6.045], [6.504, 2.936, 11.481], [8.208, 5.837, 6.016], [5.064, 1.572, 13.076], [2.876, 1.287, 7.592], [4.369, 6.479, 17.054], [8.455, 3.114, 7.659], [5.592, 3.574, 5.911], [1.732, 6.968, 11.679], [9.53, 8.482, 6.255], [0.432, 0.506, 7.584], [6.58, 5.996, 5.968], [1.726, 0.815, 5.306], [3.69, 8.021, 10.275], [4.114, 5.325, 6.902], [0.811, 6.047, 8.595], [7.326, 1.817, 5.63], [8.209, 8.342, 11.736], [4.093, 9.945, 14.344], [5.056, 2.146, 11.473], [5.861, 6.53, 12.822], [1.43, 6.865, 7.343], [7.604, 4.134, 11.508], [1.761, 5.754, 6.192], [0.735, 7.471, 12.825], [0.36, 4.062, 10.128], [8.563, 4.352, 5.36], [4.439, 6.412, 12.02], [5.712, 1.647, 7.744], [4.345, 9.777, 8.362], [5.797, 2.002, 6.173], [8.313, 9.954, 11.905], [2.737, 7.598, 7.973], [9.898, 2.016, 5.664], [8.241, 3.028, 20.88], [9.715, 10.027, 22.265], [9.612, 8.12, 18.296], [9.717, 3.027, 22.265], [1.878, 8.277, 21.162], [1.527, 8.311, 19.058], [0.511, 4.775, 22.633], [2.991, 6.527, 20.877], [8.99, 2.736, 17.289], [5.712, 6.529, 20.683], [8.57, 1.278, 22.694], [3.318, 4.777, 22.691], [8.239, 6.53, 20.881], [6.929, 4.744, 19.043], [5.607, 3.13, 18.567], [2.841, 8.252, 17.472], [0.51, 8.278, 22.636], [6.888, 8.411, 18.983], [5.71, 10.028, 20.684], [5.566, 9.895, 18.528], [6.134, 9.311, 16.577], [0.25, 6.419, 18.504], [0.464, 3.026, 20.677], [5.759, 1.277, 22.64], [2.993, 3.028, 20.877], [8.57, 8.28, 22.694], [4.464, 3.026, 22.267], [8.045, 4.779, 15.071], [7.128, 1.279, 21.169], [3.317, 1.278, 22.69], [5.465, 6.386, 14.366], [8.816, 10.342, 17.315], [7.129, 4.778, 21.167], [9.433, 1.812, 10.962], [7.997, 8.482, 16.997], [0.082, 9.969, 18.552], [0.462, 10.026, 20.678], [9.577, 4.771, 18.775], [0.462, 6.528, 20.678], [8.571, 4.78, 22.693], [3.027, 4.75, 17.426], [7.126, 8.279, 21.17], [1.88, 4.776, 21.162], [9.651, 1.256, 19.086], [5.681, 6.515, 18.566], [2.516, 1.317, 17.017], [1.616, 4.676, 19.013], [4.462, 10.027, 22.268], [8.584, 8.077, 15.18], [6.411, 3.558, 16.83], [3.89, 2.657, 17.624], [9.218, 6.307, 14.775], [1.879, 1.278, 21.161], [9.715, 6.528, 22.265], [1.826, 6.493, 17.24], [5.759, 4.777, 22.638], [9.834, 5.91, 16.581], [4.462, 6.526, 22.268], [5.714, 3.027, 20.683], [8.148, 4.624, 17.188], [7.211, 6.543, 17.227], [6.528, 1.238, 18.839], [3.317, 8.277, 22.689], [4.326, 8.281, 18.831], [0.51, 1.278, 22.633], [3.985, 10.252, 17.112], [4.421, 4.827, 18.875], [3.466, 7.987, 15.467], [0.15, 3.017, 18.585], [2.99, 10.028, 20.878], [8.239, 10.028, 20.881], [5.758, 8.277, 22.643], [1.678, 1.291, 18.903], [1.394, 3.092, 16.852], [1.543, 10.088, 12.464], [8.658, 1.302, 17.87], [1.631, 8.778, 13.444], [4.735, 9.511, 15.806], [2.648, 0.64, 12.501], [5.76, 3.847, 14.596], [3.493, 4.892, 15.406], [9.61, 7.644, 12.41], [1.605, 3.859, 14.354], [4.227, 6.408, 15.432], [1.436, 9.95, 17.0], [2.276, 2.065, 11.291], [2.959, 8.816, 14.322], [3.04, 1.746, 14.939]]}, "structure_after_r2SCAN": {"cell_angstrom": [10.5, 10.5, 28.0], "elements": "O O O Si O Si Si Si Si O O O Si O O Si O O Si O Si O O Si O Si O Si O Si O O O O O Si O O Si O Si O O O O O O Si O O O O O O O Si O Si Si Si Si O Si O O O O O Si O O O O Hf O Hf Hf O O O O O O O O O Hf Hf O O O Hf O Hf O O O O Hf O Hf O O O Hf O Hf Hf O O O O Hf Hf Hf O Hf Hf O Hf O O O Hf Hf Hf O O O Hf O Hf O O O O O O O O Hf O O O O O Be Be O Be O Sr O O Sr Be O Be Be O", "tags": "1010011110010111110000110000100011111101010100100001000111101011010101002212212212222111212111222221221121112122122111121111221212211121211112221111111111111111", "positions_angstrom": [[2.88, 5.332, 10.092], [8.64, 5.703, 7.586], [1.956, 9.702, 9.183], [5.654, 4.928, 6.777], [6.681, 10.021, 8.886], [5.401, 0.429, 8.774], [10.323, 3.099, 11.329], [3.218, 6.658, 10.941], [1.563, 4.78, 9.283], [6.353, 4.644, 8.223], [8.553, 8.902, 7.468], [3.675, 2.844, 11.466], [1.719, 0.686, 8.567], [1.089, 2.698, 12.222], [6.894, 5.297, 12.313], [9.481, 0.203, 11.016], [5.134, 1.04, 10.248], [0.309, 10.122, 11.619], [2.967, 1.622, 5.998], [2.766, 3.223, 5.687], [8.082, 9.222, 8.966], [2.188, 3.916, 8.056], [8.019, 8.024, 10.099], [3.72, 0.71, 13.576], [8.873, 7.211, 5.439], [7.969, 4.474, 8.433], [9.904, 9.843, 5.427], [2.728, 4.519, 6.641], [0.599, 6.13, 13.733], [0.227, 0.651, 5.968], [0.451, 7.987, 6.809], [4.494, 1.259, 5.505], [9.138, 3.945, 12.206], [9.219, 10.229, 9.508], [8.113, 4.474, 10.014], [3.229, 8.787, 8.908], [1.677, 1.617, 9.874], [6.828, 7.796, 12.451], [8.563, 2.838, 6.045], [6.506, 2.938, 11.57], [8.208, 5.837, 6.016], [5.096, 1.391, 12.999], [2.876, 1.287, 7.592], [4.333, 6.236, 16.883], [8.455, 3.114, 7.659], [5.592, 3.574, 5.911], [1.731, 6.986, 11.541], [9.53, 8.482, 6.255], [0.432, 0.506, 7.584], [6.58, 5.996, 5.968], [1.726, 0.815, 5.306], [3.746, 8.016, 10.235], [4.114, 5.325, 6.902], [0.811, 6.047, 8.595], [7.326, 1.817, 5.63], [8.183, 8.328, 11.712], [4.088, 9.729, 14.19], [5.078, 2.097, 11.462], [5.87, 6.51, 12.768], [1.43, 6.865, 7.343], [7.647, 4.111, 11.508], [1.761, 5.754, 6.192], [0.707, 7.39, 12.709], [0.395, 4.068, 10.15], [8.563, 4.352, 5.36], [4.443, 6.388, 11.978], [5.712, 1.647, 7.744], [4.35, 9.776, 8.319], [5.797, 2.002, 6.173], [8.292, 9.938, 11.899], [2.737, 7.598, 7.973], [9.898, 2.016, 5.664], [8.231, 2.71, 20.648], [9.705, 9.709, 22.033], [9.605, 7.798, 18.052], [9.707, 2.709, 22.033], [1.868, 7.959, 20.93], [1.514, 7.997, 18.825], [0.501, 4.457, 22.4], [2.981, 6.209, 20.645], [9.026, 2.427, 17.016], [5.702, 6.211, 20.451], [8.56, 0.96, 22.461], [3.308, 4.459, 22.459], [8.229, 6.212, 20.649], [6.938, 4.419, 18.81], [5.62, 2.811, 18.338], [2.852, 7.941, 17.271], [0.5, 7.96, 22.404], [6.895, 8.105, 18.751], [5.701, 9.709, 20.452], [5.562, 9.59, 18.319], [6.139, 9.016, 16.356], [0.236, 6.105, 18.255], [0.454, 2.708, 20.445], [5.749, 0.958, 22.408], [2.983, 2.709, 20.645], [8.56, 7.961, 22.462], [4.455, 2.708, 22.035], [8.023, 4.465, 14.855], [7.118, 0.96, 20.937], [3.307, 0.96, 22.458], [5.487, 6.242, 14.294], [8.847, 10.014, 17.037], [7.12, 4.46, 20.935], [9.392, 1.819, 10.967], [7.988, 8.17, 16.757], [0.084, 9.645, 18.309], [0.452, 9.708, 20.446], [9.576, 4.46, 18.529], [0.452, 6.21, 20.446], [8.561, 4.462, 22.46], [3.039, 4.449, 17.244], [7.116, 7.96, 20.938], [1.87, 4.457, 20.93], [9.652, 0.934, 18.822], [5.693, 6.215, 18.349], [2.522, 1.027, 16.815], [1.617, 4.371, 18.796], [4.452, 9.708, 22.036], [8.51, 7.722, 14.934], [6.407, 3.234, 16.597], [3.885, 2.348, 17.447], [9.19, 5.989, 14.5], [1.869, 0.959, 20.929], [9.705, 6.21, 22.033], [1.82, 6.178, 17.014], [5.749, 4.458, 22.405], [9.838, 5.594, 16.306], [4.452, 6.208, 22.035], [5.704, 2.708, 20.451], [8.148, 4.304, 16.938], [7.212, 6.227, 17.016], [6.495, 0.923, 18.648], [3.307, 7.959, 22.457], [4.321, 7.993, 18.649], [0.5, 0.96, 22.401], [3.995, 9.974, 16.923], [4.441, 4.526, 18.654], [3.417, 7.714, 15.252], [0.148, 2.708, 18.36], [2.98, 9.709, 20.646], [8.229, 9.71, 20.649], [5.748, 7.959, 22.41], [1.677, 0.985, 18.69], [1.406, 2.812, 16.662], [1.532, 9.994, 12.375], [8.754, 0.98, 17.546], [1.578, 8.693, 13.36], [4.76, 9.285, 15.629], [2.684, 0.496, 12.352], [5.729, 3.668, 14.389], [3.519, 4.649, 15.22], [9.587, 7.578, 12.306], [1.542, 3.72, 14.3], [4.199, 6.192, 15.266], [1.447, 9.652, 16.773], [2.288, 2.005, 11.272], [2.928, 8.633, 14.179], [3.025, 1.524, 14.79]]}, "run_times": ["melt and quench of 2 cells with the learned potential PET-MAD, 64 runs (160 atoms): 2,404 to 5,234 s each on 4 vCPUs (AMD EPYC, Intel Xeon).", "r²SCAN relaxation, 128 runs (160 atoms): 104 to 851 s each on 16 vCPUs (AMD EPYC, Intel Xeon).", "HSE06 single point, 4 runs (160 atoms): 372 to 573 s each on 16 vCPUs (AMD EPYC, Intel Xeon)."]}